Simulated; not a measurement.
{"formula": "V3B2", "space_group": "P4/mbm", "property": "core-level shift in X-ray photoemission", "of": {"line": "V 2p", "reference": "vanadium, in space group 229"}, "method": {"name": "r²SCAN without spin–orbit coupling, with a core electron lifted to the Fermi level on one atom in a supercell of 40 atoms, and the valence electrons relaxed (ΔSCF). Our own script subtracts the reference crystal's result", "program": "VASP 6.6.1", "known_error": "In our tests on 43 lines of metals it missed the measured shifts by 0.3 eV on average, and Pd's and Pt's in intermetallics were about 0.6 too high."}, "notes": ["The sites of V are numbered as the structure lists them, and a value without a site is the mean over its atoms.", "A positive shift is a higher binding energy than the reference's. The initial-state part is from the level's depth in the ground state, and the screening part is positive where the hole is screened less well than in the reference. Satellites, vibrations and surfaces are left out.", "The level's depth is from the crystal's own cell, and the screening part from two runs of the supercell with the same settings, with the hole and without. There the hole's atom is a species of its own, and the others may have softer PAW files.", "The reference was calculated at its measured structure."], "structure": {"cell": {"a": 5.701, "c": 3.007}, "sites": [["V", "2a", 0, 0, 0], ["V", "4h", 0.1783, 0.6783, 0.5], ["B", "4g", 0.3892, 0.8892, 0]], "relaxed_in": "r²SCAN", "starting_structure": "a measured one from the Crystallography Open Database"}, "values": {"binding_energy_from_the_fermi_level_eV": 512.49, "binding_energy_shift_eV": 0.39, "initial_state_part_eV": 0.16, "screening_part_eV": 0.23, "binding_energy_from_the_fermi_level_by_site_eV": {"V1": 512.3, "V2": 512.59}, "binding_energy_shift_by_site_eV": {"V1": 0.2, "V2": 0.49}, "initial_state_part_by_site_eV": {"V1": -0.02, "V2": 0.26}, "screening_part_by_site_eV": {"V1": 0.22, "V2": 0.23}, "counted_from": "the Fermi level", "reference_counted_from": "the Fermi level"}, "ground_state": {"method": "r²SCAN", "program": "our DFT code", "energy_above_hull_meV_per_atom": 0, "magnetic_order": "none"}, "run_times": {"this_property": ["VASP, r²SCAN ground state with its core levels, 2 runs: 14 s (1 atom, 25×25×25 k-mesh) and 72 s (10 atoms, 882 k-points) on 16 vCPUs (AMD EPYC).", "VASP, r²SCAN ΔSCF core-level binding energy from a ground state and a core-hole run, 3 runs: from 2.9 min (27 atoms, 4×4×4 k-mesh) to 11 min (40 atoms, 75 k-points) on 16 vCPUs, summing to 23 min.", "Together these used 6.5 vCPU-hours.", "Its runs, timed or not, include those on its reference."]}}